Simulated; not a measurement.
{"formula": "ZnGaON", "space_group": "Pca2_1", "property": "point defect", "of": {"defect": "Al on Zn's site"}, "method": {"name": "HSE06 supercell at one k-point, with the atoms held where r²SCAN left them after a search in PBEsol, and corrected for its size", "program": "VASP 6.6.1, with our DFT code for the band gap and the permittivities, and pydefect 0.10.1 for the correction"}, "notes": ["Charges from +1 to −1 were calculated, in a supercell of 64 atoms whose images lie 10.0 Å apart. There, at one mean-value k-point, away from Γ, VASP relaxed eleven defect structures with PBEsol, and then, with r²SCAN, the best at each charge that the defect held. A relaxation stops, often at its first step in the second functional, once it is predicted to gain under 4 meV more in the first or 8 meV in the second, and that gain is counted. One that runs out of steps may have up to 50 meV left. The size correction (after Kumagai and Oba) uses a static permittivity of 9.0 to 10.6 by axis.", "Only the nearest neighbours are listed, so longer bonds may be left out.", "The remaining notes are on the crystal's structure and ground state.", "The gap of an oxide of Zn, Cd, In or tetravalent Sn in r²SCAN is often half the real one."], "caution": "Some of these results are doubtful; see the notes after them.", "values": {"host_band_gap_eV": 2.68, "stable_charges": [1, 0], "transition_levels": [{"charges": "+1/0", "above_valence_band_eV": 2.65, "below_conduction_band_eV": 0.03, "kind": "shallow donor"}]}, "structure": {"cell": {"a": 5.561, "b": 6.41, "c": 5.206}, "sites": [["Zn", "4a", 0.0792, 0.1336, 0], ["Ga", "4a", 0.0876, 0.6168, 0.0008], ["O", "4a", 0.0735, 0.1325, 0.3904], ["N", "4a", 0.0905, 0.6184, 0.3694]], "relaxed_in": "r²SCAN", "starting_structure": "a calculated one from the Open Quantum Materials Database"}, "ground_state": {"method": "r²SCAN", "program": "our DFT code", "energy_above_hull_meV_per_atom": 10, "magnetic_order": "none"}, "notes_on_the_results": {"notes": ["VASP then ran HSE06 on two of the defect's structures and on the perfect cell, with the atoms held. Those are the states that were stable in r²SCAN or might become so, and the hybrid hasn't tested any other charge. The valence-band top is the perfect cell's highest level, moved by r²SCAN's step from its k-point to the true top, and the gap of 2.7 eV is HSE06's by our DFT code.", "As the Fermi level rises through the gap, the defect's charge goes from +1 to 0. (+1/0) is shallow: no deeper state of its electron was found, and a hydrogen-like model with a calculated band mass of 0.2 free-electron masses binds it by roughly 0.029 eV. No negative state was found to be stable in the gap.", "Counting from the valence-band top, the study from r²SCAN's energies, in the same gap, has (+1/0) shallow, about 0.029 eV from the conduction-band bottom by a hydrogen-like model.", "At a charge of +1, it has 3 O at 1.82 Å and 1 N at 1.87 Å, where Zn had 1 N at 1.97 Å and 3 O at 1.99 to 2.03 Å.", "In HSE06 some of the charge is in a band at a charge of 0, so that state is left out.", "At a charge of −1 the extra electrons spread widely from each of the search's usual starting structures that settled in PBEsol, whose conduction band lies too low. So four distorted starting structures were relaxed again at a k-point where that band lies 0.93 eV higher. The lowest structure that kept those electrons localised was relaxed in r²SCAN at the usual k-point, and kept them there too.", "These further numbers aren't settled. A state at a charge of 0 isn't counted, since some of the charge is in a band. If it is counted, then by HSE06's own states, at +1 and 0, (+1/0) lies 0.82 eV inside the conduction band. The energy of so spread an electron depends on the cell. At its one k-point, the perfect crystal's lowest empty level lies 1.25 eV above the conduction-band bottom, and the electron gains up to 0.18 eV by exchange with itself.", "A shallow level's depth isn't the hybrid's own, since the model takes its mass and permittivity from the study in r²SCAN. HSE06 often makes so wide a gap too narrow, by a few tenths of an eV or, in the widest, by over 2 eV, so levels may lie further from one edge or both than is given, and one just inside the true gap may be missed.", "The remaining notes are on the crystal's structure and ground state.", "The crystal lies 10 meV per atom above another structure of this formula, one from our own calculations in space group P3m1."], "on_the_method": {"known_error": "Twenty donors' levels were 0.13 eV from measured ones on average, but the eight deeper than 0.1 eV were 0.3 off and the worst 1.2."}}, "run_times": {"this_property": ["Our DFT code, r²SCAN single point (16 atoms, 48 k-points): 11 s on 4 vCPUs (AMD EPYC).", "Our DFT code, HSE06 single point (16 atoms, 54 k-points): 50 s on 16 vCPUs (AMD EPYC).", "Our DFT code, r²SCAN single point with band energies (16 atoms, 108 k-points, bands at 4 k-points): 19 s on 4 vCPUs (AMD EPYC).", "Our DFT code, r²SCAN DFPT Γ-point phonons, permittivity and Born charges with their ground state (16 atoms, 96 k-points, further k-points of its own for the field's response): 70 s on 16 vCPUs (AMD EPYC).", "pydefect, finite-size charge corrections, 12 runs: 2 to 3 s each on 4 vCPUs (AMD EPYC), summing to 30 s.", "Its runs, timed or not, include those on the perfect crystal, and the semilocal search for the defect's structures."]}}